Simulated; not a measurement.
{"formula": "Sr2Al", "space_group": "C2/m", "property": "surface energy and work function", "of": {"face": "(1 0 0)", "termination": "Sr, with Sr at 1.25 Å and Al at 2.53 Å beneath it as cut"}, "method": {"name": "r²SCAN on a slab", "program": "dft", "known_error": "In our r²SCAN tests on four faces of Fe and Ni, work functions were 0.25 to 1.0 eV too low, and Fe's mean surface energy matched measurement; other magnets' are untested."}, "notes": ["The slab was started in the crystal's magnetic order, and no other was tried at the face.", "The surface stress is rough: in our test on one face of a metal, it went from 0.8 to 1.9 N/m with the mesh and the thickness.", "The cut breaks 6.6 Sr–Sr (4.35 to 4.39 Å) bonds per nm², for the two new faces together.", "The slab is bare and stoichiometric. A learned potential (PET-OMat) chose its cut and starting positions, from which r²SCAN relaxed it. A reconstruction may have been missed, and no other thickness was tried."], "caution": "Some of these results are doubtful; see the notes after them.", "values": {"surface_energy_J_per_m2": 0.31, "work_function_eV": 2.72, "tensile_surface_stress_averaged_over_directions_N_per_m": -0.1, "outer_atoms_move_out_from_slab_middle_A": {"Sr": -0.07}}, "structure": {"cell": {"a": 17.116, "b": 4.516, "c": 6.705, "beta": 101.85}, "sites": [["Sr", "4i", 0.0835, 0, 0.2918], ["Sr", "4i", 0.3417, 0, 0.1731], ["Al", "4i", 0.2653, 0, 0.6115]], "relaxed_in": "r²SCAN", "starting_structure": "a calculated one from the Alexandria database", "slab": {"atoms": 12, "thickness_A": 16.8, "surface_cell": {"a": 4.52, "b": 6.71, "gamma": 90.0}}}, "ground_state": {"method": "r²SCAN", "program": "dft", "energy_above_hull_meV_per_atom": 21, "magnetic_order": "ferromagnetic", "kind_of_order_is_decided_in_this_method": false}, "notes_on_the_results": {"notes": ["The atoms of so soft a crystal can stay where the learned potential left them, with forces under the limit, so the outer atoms' moves are unsure.", "The remaining notes are on the crystal's structure and ground state.", "The magnetic order is undecided, since a rougher run with opposed spins, which are slight within the atomic spheres, ended near or below parallel spins and wasn't followed up. DFT often gives a metal weak moments that the real one lacks, so this one's may not be real."]}, "run_times": {"this_property": ["The learned potential PET-OMat, first guess at the structure, which DFT may not use (6 atoms): 8 s on 4 vCPUs (AMD EPYC).", "The learned potential PET-OMat, screening and relaxations of candidate slabs, 3 runs (at most 96 atoms): from 22 s (1 face) to 2.0 min (13 faces) on 16 vCPUs, summing to 2.8 min.", "r²SCAN relaxation in a fixed cell, 3 runs (12 atoms, spin-polarised, cell with vacuum): from 65 s (48 k-points, 4 steps) to 2.8 min (64 k-points, 5 steps) on 16 vCPUs (Intel Xeon), summing to 5.9 min.", "r²SCAN single point, 6 runs (spin-polarised): from 87 s (12 atoms, 108 k-points, cell with vacuum) to 2.6 min (6 atoms, 840 k-points) on 16 vCPUs (Intel Xeon), summing to 13 min.", "Together these used 5.7 vCPU-hours.", "These runs were for 3 cuts of its faces together."]}}